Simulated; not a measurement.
{"formula": "Ba2Ce(CO3)3F", "space_group": "P2_1/m", "property": "phonon spectrum", "method": {"name": "harmonic phonons by finite displacements in r²SCAN+U", "program": "The DFT code for the forces and phonopy 4.13 for the interpolation, with our own scripts for the force constants and sums", "known_error": "In our tests of r²SCAN on magnetic insulators, mostly with a U, the highest optical frequency at Γ, without any longitudinal shift, was typically 1% from the measured one and at worst 35% (17 crystals), and the entropy, which lacks the spins' part, up to 22% too low (4)."}, "notes": ["The force constants are from frozen waves at 8 distinct wavevectors, on a superlattice that is at least 10 Å across.", "The LO–TO splitting is from Born charges and ε∞ found by perturbation theory with PBEsol+U, on the crystal as relaxed in PBEsol+U, with a U of 4 eV on Ce, so the longitudinal modes and the highest frequency are less sure than the rest.", "The optical frequencies at Γ are without the shift of the longitudinal modes.", "The sums over the modes are given whether or not the crystal survives to each temperature, and leave out anharmonicity, thermal expansion and the spins' part.", "An instability between the calculated wavevectors could be missed, as could a weak one to a uniform strain.", "The Debye temperature is that of a Debye spectrum with the same mean frequency, and can lie far from the usual one, which rests on the sound waves.", "The dispersion's lines are in the reciprocal axes of the conventional cell, and run from Γ up to the wave that doubles the primitive cell. A point with * is interpolated, which is least sure for the lowest branches, and can make a real mode imaginary. At ζ = 0 the longitudinal modes have their shift for that direction. Only the lowest and the highest modes are listed, and … stands for the rest.", "Wavevectors q are in the reciprocal axes of the conventional cell.", "The remaining notes are on the crystal's structure and ground state.", "In our tests on UO₂, CeO₂ and CeF₃, the gap in r²SCAN+U was about 1 to 3 eV too narrow (against the measured gaps in Chen and Kaltsoyannis, J. Phys. Chem. C 126, 11426, 2022; Lukens et al., Chemical Science, 2023; and Itoh et al., Journal of Luminescence, 2009).", "r²SCAN+U can choose the wrong magnetic order, or give one to a crystal that really has none."], "caution": "The crystal's structure or ground state is in some doubt; see the notes after the results.", "values": {"has_imaginary_modes": false, "highest_frequency_cm-1": 1553, "optical_frequencies_at_gamma_cm-1": [55, 61, 67, 67, 82, 82, 84, 97, 97, 100, 107, 111, 116, 119, 122, 129, 130, 133, 140, 146, 148, 150, 153, 153, 157, 158, 160, 166, 167, 169, 174, 178, 181, 181, 182, 187, 188, 202, 202, 207, 212, 212, 214, 217, 222, 224, 224, 235, 243, 253, 258, 270, 273, 285, 290, 303, 306, 676, 676, 680, 684, 697, 697, 697, 699, 708, 709, 726, 727, 855, 856, 859, 861, 867, 867, 1082, 1082, 1092, 1092, 1096, 1097, 1373, 1391, 1428, 1429, 1429, 1446, 1474, 1475, 1478, 1491, 1498, 1509], "highest_longitudinal_frequency_at_gamma_cm-1": 1548, "frequencies_at_zone_boundary_cm-1": {"q = (0, 0, 1/2)": [29, 32, 35, 38, 56, 60, 81, 81, 81, 82, 89, 93, 96, 100, 113, 120, 121, 128, 129, 134, 136, 139, 145, 150, 154, 155, 157, 157, 158, 162, 166, 167, 168, 178, 179, 181, 182, 187, 187, 190, 203, 207, 211, 212, 212, 218, 219, 223, 224, 234, 240, 250, 258, 270, 271, 276, 290, 291, 305, 328, 676, 676, 680, 684, 697, 697, 697, 700, 708, 709, 726, 727, 856, 857, 861, 861, 867, 870, 1082, 1083, 1092, 1092, 1097, 1097, 1373, 1391, 1429, 1429, 1446, 1448, 1474, 1477, 1478, 1491, 1507, 1509], "q = (1/2, 0, 0)": [48, 53, 60, 62, 70, 72, 74, 79, 85, 88, 88, 93, 107, 108, 108, 114, 124, 132, 136, 138, 143, 147, 149, 153, 154, 156, 157, 157, 159, 162, 162, 165, 168, 180, 182, 182, 186, 187, 188, 197, 197, 197, 205, 216, 217, 220, 223, 226, 232, 234, 239, 245, 253, 253, 253, 274, 288, 301, 311, 313, 676, 677, 679, 682, 697, 697, 697, 700, 708, 708, 721, 722, 854, 856, 859, 860, 866, 869, 1083, 1083, 1092, 1093, 1096, 1097, 1372, 1389, 1427, 1431, 1441, 1468, 1475, 1480, 1491, 1501, 1536, 1553], "q = (1/2, 0, 1/2)": [56, 56, 62, 65, 65, 70, 71, 77, 81, 84, 94, 97, 104, 110, 114, 116, 117, 124, 138, 139, 142, 147, 149, 149, 152, 153, 158, 158, 159, 162, 166, 168, 176, 176, 183, 185, 186, 187, 187, 193, 197, 198, 209, 210, 218, 219, 223, 229, 230, 231, 232, 241, 253, 259, 263, 275, 289, 296, 305, 317, 676, 677, 679, 682, 697, 697, 697, 699, 708, 708, 721, 722, 854, 856, 860, 860, 866, 869, 1083, 1083, 1092, 1093, 1096, 1097, 1372, 1389, 1428, 1430, 1437, 1467, 1476, 1480, 1491, 1500, 1547, 1550], "q = (0, 1/2, 0)": [68, 68, 74, 74, 76, 76, 82, 82, 85, 85, 90, 90, 111, 111, 118, 118, 124, 124, 140, 140, 143, 143, 152, 152, 166, 166, 168, 168, 173, 173, 179, 179, 182, 182, 186, 186, 189, 189, 199, 199, 208, 208, 211, 211, 222, 222, 226, 226, 237, 237, 241, 241, 264, 264, 274, 274, 283, 283, 300, 300, 677, 677, 682, 682, 696, 696, 705, 705, 716, 716, 727, 727, 854, 854, 858, 858, 865, 865, 1079, 1079, 1089, 1089, 1090, 1090, 1420, 1420, 1432, 1432, 1457, 1457, 1469, 1469, 1477, 1477, 1539, 1539], "q = (0, 1/2, 1/2)": [70, 70, 73, 73, 79, 79, 81, 81, 84, 84, 89, 89, 110, 110, 120, 120, 124, 124, 141, 141, 142, 142, 155, 155, 164, 164, 168, 168, 170, 170, 179, 179, 182, 182, 186, 186, 192, 192, 200, 200, 204, 204, 209, 209, 222, 222, 230, 230, 237, 237, 242, 242, 260, 260, 275, 275, 285, 285, 299, 299, 677, 677, 682, 682, 696, 696, 705, 705, 716, 716, 727, 727, 854, 854, 858, 858, 865, 865, 1079, 1079, 1089, 1089, 1090, 1090, 1420, 1420, 1431, 1431, 1455, 1455, 1471, 1471, 1479, 1479, 1537, 1537], "q = (1/2, 1/2, 0)": [75, 75, 80, 80, 84, 84, 92, 92, 94, 94, 108, 108, 115, 115, 123, 123, 126, 126, 138, 138, 146, 146, 158, 158, 161, 161, 163, 163, 174, 174, 176, 176, 180, 180, 189, 189, 193, 193, 201, 201, 209, 209, 218, 218, 220, 220, 226, 226, 238, 238, 244, 244, 252, 252, 271, 271, 280, 280, 307, 307, 676, 676, 683, 683, 695, 695, 704, 704, 714, 714, 722, 722, 855, 855, 858, 858, 866, 866, 1080, 1080, 1089, 1089, 1090, 1090, 1405, 1405, 1416, 1416, 1470, 1470, 1484, 1484, 1490, 1490, 1544, 1544], "q = (1/2, 1/2, 1/2)": [77, 77, 79, 79, 85, 85, 90, 90, 93, 93, 110, 110, 118, 118, 121, 121, 125, 125, 137, 137, 145, 145, 158, 158, 159, 159, 165, 165, 168, 168, 178, 178, 186, 186, 190, 190, 194, 194, 200, 200, 210, 210, 218, 218, 220, 220, 227, 227, 228, 228, 244, 244, 261, 261, 271, 271, 276, 276, 308, 308, 676, 676, 683, 683, 695, 695, 704, 704, 714, 714, 722, 722, 855, 855, 858, 858, 866, 866, 1080, 1080, 1089, 1089, 1090, 1090, 1405, 1405, 1416, 1416, 1469, 1469, 1484, 1484, 1492, 1492, 1543, 1543]}, "dispersion_cm-1": {"(ζ, 0, 0)": {"ζ = 0": [0, 0, 0, 55, 61, 67, 67, 82, 82, 84, 97, 97, 100, 107, 111, 116, 119, "…", 1478, 1491, 1498, 1509, 1518], "ζ = 1/4*": [29, 30, 62, 64, 68, 71, 72, 77, 79, 81, 91, 95, 101, 112, 113, "…", 1479, 1491, 1497, 1527, 1538], "ζ = 1/2": [48, 53, 60, 62, 70, 72, 75, 79, 85, 88, 88, 93, 107, 108, 108, 114, "…", 1480, 1491, 1501, 1536, 1553]}, "(0, ζ, 0)": {"ζ = 0": [0, 0, 0, 55, 61, 67, 68, 82, 82, 84, 97, 99, 100, 107, 111, 116, 121, "…", 1475, 1491, 1498, 1509, 1538], "ζ = 1/4*": [38, 48, 62, 64, 67, 70, 79, 83, 84, 94, 100, 100, 107, 109, 114, "…", 1469, 1483, 1495, 1516, 1543], "ζ = 1/2": [68, 68, 74, 74, 76, 76, 82, 82, 85, 85, 90, 90, 111, 111, 118, 118, 124, 124, 141, 141, 143, 143, 152, 152, 166, 166, 168, 168, 173, 173, "…", 1432, 1432, 1457, 1457, 1469, 1469, 1477, 1477, 1539, 1539]}, "(0, 0, ζ)": {"ζ = 0": [0, 0, 0, 55, 61, 67, 67, 82, 82, 84, 97, 97, 101, 107, 112, 116, 119, "…", 1477, 1478, 1491, 1506, 1509], "ζ = 1/4*": [15, 19, 30, 45, 53, 70, 77, 83, 83, 85, 86, 93, 96, 108, 111, "…", 1477, 1478, 1491, 1507, 1509], "ζ = 1/2": [29, 32, 35, 38, 56, 60, 81, 81, 81, 82, 89, 93, 96, 100, 113, 120, "…", 1477, 1478, 1491, 1507, 1509]}}, "density_of_states": {"bin_width_cm-1": 100, "percent_of_modes": [12, 29, 19, 2, 0, 0, 7, 5, 6, 0, 6, 0, 0, 1, 9, 3]}, "mean_frequency_cm-1": 499, "mean_frequency_by_element_cm-1": {"Ba": 101, "Ce": 131, "C": 1008, "O": 489, "F": 218}, "debye_temperature_of_the_mean_frequency_K": 957, "widest_gap_cm-1": 345, "branch_groups": [{"branches": 60, "range_cm-1": [0, 330], "kinetic_energy_percent": {"O": 54, "Ba": 20}}, {"branches": 4, "range_cm-1": [675, 685], "kinetic_energy_percent": {"O": 92}}, {"branches": 8, "range_cm-1": [695, 728], "kinetic_energy_percent": {"O": 92}}, {"branches": 6, "range_cm-1": [854, 871], "kinetic_energy_percent": {"C": 78, "O": 22}}, {"branches": 6, "range_cm-1": [1079, 1098], "kinetic_energy_percent": {"O": 100}}, {"branches": 12, "range_cm-1": [1372, 1553], "kinetic_energy_percent": {"C": 73, "O": 27}}], "zero_point_energy_meV_per_atom": 92.7, "vibrational_free_energy_meV_per_atom": {"50 K": 92, "100 K": 90, "200 K": 79, "298 K": 60, "600 K": -29, "1000 K": -197}, "vibrational_entropy_J_per_K_mol_atoms": {"50 K": 1.9, "100 K": 6.7, "200 K": 15.1, "298 K": 21.2, "600 K": 34.5, "1000 K": 45.9}, "isochoric_heat_capacity_J_per_K_mol_atoms": {"50 K": 4.1, "100 K": 9.7, "200 K": 14.3, "298 K": 16.7, "600 K": 21.1, "1000 K": 23.2}, "isochoric_specific_heat_at_298_K_J_per_g_K": 0.436, "mean_on_site_force_constant_N_per_m": {"Ba": 99, "Ce": 179, "C": 895, "O": 381, "F": 58}, "rms_displacement_along_one_axis_at_298_K_Å": {"Ba": 0.09, "Ce": 0.078, "C": 0.087, "O": 0.11, "F": 0.115}, "rms_displacement_along_one_axis_at_0_K_Å": {"Ba": 0.037, "Ce": 0.034, "C": 0.052, "O": 0.064, "F": 0.068}, "rms_displacement_by_axis_at_298_K_Å": {"Ba": {"a": 0.086, "b": 0.092, "c": 0.09}, "Ce": {"a": 0.079, "b": 0.074, "c": 0.08}, "C": {"a": 0.087, "b": 0.083, "c": 0.09}, "O": {"a": 0.108, "b": 0.101, "c": 0.116}, "F": {"a": 0.114, "b": 0.13, "c": 0.102}}}, "structure": {"cell": {"a": 6.635, "b": 5.103, "c": 13.108, "beta": 102.78}, "sites": [["Ba", "2e", 0.2152, 0.25, 0.4254], ["Ba", "2e", 0.2747, 0.25, 0.0841], ["Ce", "2e", 0.2267, 0.25, 0.7391], ["C", "2e", 0.6679, 0.25, 0.3709], ["C", "2e", 0.7463, 0.25, 0.0729], ["C", "2e", 0.7861, 0.25, 0.7735], ["O", "2e", 0.6103, 0.25, 0.7984], ["O", "2e", 0.8082, 0.25, 0.3159], ["O", "2e", 0.8658, 0.25, 0.0092], ["O", "4f", 0.1206, 0.5336, 0.237], ["O", "4f", 0.3212, 0.5315, 0.8976], ["O", "4f", 0.4017, 0.5302, 0.6049], ["F", "2e", 0.983, 0.25, 0.5718]], "relaxed_in": "r²SCAN+U (U = 1 eV on Ce)", "starting_structure": "a measured one from the Crystallography Open Database"}, "ground_state": {"method": "r²SCAN+U", "program": "dft", "energy_above_hull_meV_per_atom": 0, "magnetic_order": "ferromagnetic", "kind_of_order_is_decided_in_this_method": false}, "notes_on_the_results": {"notes": ["The zone's boundary is listed only where a wave doubles the cell. The softest mode there has 43% of its kinetic energy on Ba, 26% on Ce and 21% on O, and moves the atoms mostly along a.", "The forces are those of its calculated ferromagnetic order at 0 K.", "The remaining notes are on the crystal's structure and ground state.", "The magnetic order is undecided, since the lowest states are too close to rank with confidence."]}, "run_times": {"this_property": ["r²SCAN+U single point, 232 runs (spin-polarised): from 60 s (32 atoms, 64 k-points) to 47 min (64 atoms, 32 k-points) on 16 vCPUs, summing to 53 h.", "r²SCAN+U single point, 10 runs (64 atoms, 32 k-points, spin-polarised): 8.0 to 18 min each on 32 vCPUs (Intel Xeon), summing to 2.1 h.", "r²SCAN+U single point, with its SCF unconverged (64 atoms, 32 k-points, spin-polarised): 45 min on 16 vCPUs (Intel Xeon).", "PBEsol+U single point, 2 runs (32 atoms, spin-polarised): 80 s (100 k-points) and 3.2 min (24 k-points) on 16 vCPUs (Intel Xeon).", "PBEsol+U single point (32 atoms, 24 k-points, spin-polarised): 2.1 min on 4 vCPUs (Intel Xeon).", "PBEsol+U search for the lowest filling of the orbitals (32 atoms, 9 k-points, spin-polarised, light settings): 7.7 min on 4 vCPUs (Intel Xeon).", "PBEsol+U relaxation (32 atoms, 24 k-points, spin-polarised, 9 steps): 4.0 min on 16 vCPUs (Intel Xeon).", "PBEsol+U single point with band energies, 2 runs (32 atoms, 100 k-points, spin-polarised): 33 s (bands at 31 k-points) and 3.7 min (bands at 75 k-points) on 16 vCPUs.", "PBEsol+U DFPT permittivity and Born charges with their ground state (32 atoms, 24 k-points, spin-polarised): 3.8 min on 16 vCPUs (AMD EPYC).", "phonopy, phonon spectrum and thermal properties from given force constants (32 atoms): 22 s on 4 vCPUs (Intel Xeon).", "phonopy, phonon density of states from given force constants (32 atoms): 6 s on 4 vCPUs (Intel Xeon).", "phonopy, phonon dispersion from given force constants (32 atoms): 2 s on 4 vCPUs (Intel Xeon).", "Together these used 940 vCPU-hours."]}}